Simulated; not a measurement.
{"formula": "Pd2TiSi", "space_group": "Cmcm", "property": "relaxed structure and formation energy", "method": {"name": "r²SCAN", "program": "dft", "known_error": "On alloys and other crystals with few anions or none in our tests, it missed measured formation enthalpies by 0.05 eV per atom and volumes by 1.5% on average. Its competing phases and elements may have used any of our builds. Put on one zero, their energies agreed within 0.13 meV per atom in nine of ten, but about one magnetic run in fifty ended in another state."}, "notes": ["A learned potential took the relaxation's first steps, and DFT finished it. No distortion of lower symmetry was looked for, except any that an order of spins or orbitals brings, so the crystal may be unstable against one.", "The hull is built from a list of measured and predicted phases of these elements, in the same method. Most of those were relaxed by a learned potential and then loosely by DFT, which in a few left the potential's cell as it was.", "In our tests the cohesive energies of 22 transition metals missed by 0.4 eV per atom on average, and a compound carries its elements' errors in proportion.", "The states at the Fermi level are averaged over about 0.1 eV.", "Our list of phases has no other structure of this formula, so none was compared."], "values": {"formation_energy_eV_per_atom": -0.699, "energy_above_hull_meV_per_atom": 94, "cohesive_energy_eV_per_atom": 5.09, "band_gap_eV": 0.0, "states_at_fermi_level_per_eV_per_atom": 0.76, "unenhanced_sommerfeld_coefficient_mJ_per_K2_per_mol_of_atoms": 1.79, "density_g_per_cm3": 8.07, "volume_Å3_per_atom": 14.85, "magnetic_order": "none", "dimensions_of_bonding": 3, "is_polar": false, "nearest_neighbours_Å": {"Pd–Si": 2.42, "Ti–Si": 2.68}, "neighbours": {"Pd": "3 Si (1 at 2.42 and 2 at 2.45 Å), 4 Pd (1 at 2.68, 1 at 2.75 and 2 at 2.88 Å) and 5 Ti (2 at 2.88, 2 at 2.92 and 1 at 3.19 Å)", "Ti": "3 Si (1 at 2.68 and 2 at 2.72 Å) and 10 Pd (4 at 2.88, 4 at 2.92 and 2 at 3.19 Å)", "Si": "6 Pd (2 at 2.42 and 4 at 2.45 Å) and 3 Ti (1 at 2.68 and 2 at 2.72 Å)"}, "shortest_distances_of_other_pairs_Å": {"Ti–Ti": 3.61, "Si–Si": 3.67}, "lowest_mixture_of_other_formulas": [{"formula": "TiPdSi", "space_group": "Pnma", "share_of_atoms": 0.562, "formation_energy_eV_per_atom": -0.869, "structure_is_from": "the Materials Project"}, {"formula": "TiPd5Si", "space_group": "P4/mmm", "share_of_atoms": 0.438, "formation_energy_eV_per_atom": -0.693, "structure_is_from": "Alexandria"}], "energy_above_that_mixture_meV_per_atom": 94}, "structure": {"cell": {"a": 3.666, "b": 9.369, "c": 6.919}, "sites": [["Pd", "8f", 0, 0.1379, 0.0516], ["Ti", "4c", 0, 0.445, 0.25], ["Si", "4c", 0, 0.731, 0.25]], "relaxed_in": "r²SCAN", "before_relaxation": {"source": "a calculated one from the Alexandria database", "space_group": "Cmcm", "cell": {"a": 3.646, "b": 9.484, "c": 7.011}, "sites": [["Pd", "8f", 0, 0.1368, 0.0524], ["Ti", "4c", 0, 0.4469, 0.25], ["Si", "4c", 0, 0.7338, 0.25]]}}, "notes_on_the_results": {"notes": ["The formation energy is relative to fcc Pd (ferromagnetic in r²SCAN, unlike the real metal; the moments lower that metal by about 10 meV per Pd atom), ω-Ti (lower in r²SCAN than its usual form) and diamond Si.", "No lower state came from starting with parallel or opposed spins."]}, "run_times": {"relaxation_and_ground_state": ["The learned potential PET-MAD, first guess at the structure, which DFT may not use (8 atoms): 17 s on 4 vCPUs (Intel Xeon).", "r²SCAN single point, 7 runs (8 atoms): from 5 s (288 k-points, light settings) to 18 s (288 k-points, spin-polarised, light settings) on 4 vCPUs, summing to 88 s.", "r²SCAN single point, 4 runs (16 atoms, 144 k-points, spin-polarised, light settings): 11 to 16 s each on 16 vCPUs (AMD EPYC), summing to 53 s.", "r²SCAN relaxation (8 atoms, 320 k-points, 5 steps): 8 s on 16 vCPUs (AMD EPYC).", "r²SCAN single point with band energies (8 atoms, 432 k-points, bands at 295 k-points): 10 s on 16 vCPUs (AMD EPYC).", "Together these used 26 vCPU-minutes."]}}